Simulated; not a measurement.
{"formula": "MgTeO3·6H2O", "space_group": "R3", "property": "effective masses", "method": {"name": "r²SCAN+rVV10 without spin–orbit coupling or phonons, as the bare bands' conductivity masses, averaged over each edge's carriers at 300 K", "program": "The DFT code and BoltzTraP2 26.3.1"}, "notes": ["A carrier's mass is the harmonic mean over directions.", "The distance to the next band is the least at one k-point, among the states within 0.1 eV of the edge.", "Spin–orbit coupling on its heavy atoms can change the masses markedly.", "Values are capped at 50 mₑ. A heavier mass is only rough, and the interpolation's noise can make it far too light.", "Coordinates of k are in the reciprocal axes of the conventional cell.", "The remaining notes are on the crystal's structure and ground state.", "In a crystal of molecules, the gap in r²SCAN+rVV10 was typically 35 to 45% narrower than by G₀W₀ in our tests."], "caution": "Some of these results are doubtful; see the notes after them.", "values": {"electron_mass_mₑ": 2.1, "electron_masses_by_direction_mₑ": {"in the ab plane": 2.5, "along c": 1.6}, "electron_density_of_states_mass_mₑ": 5.1, "effective_density_of_conduction_states_at_300_K_per_cm3": 2.9e+20, "conduction_bottom_at": "zone-boundary point k = (0.5, 0.5, 0)", "distance_to_the_next_conduction_band_eV": 0.08, "hole_mass_mₑ": 6.3, "hole_masses_by_direction_mₑ": {"in the ab plane": "over 50", "along c": 2.1}, "hole_density_of_states_mass_mₑ": 20, "effective_density_of_valence_states_at_300_K_per_cm3": 2.3e+21, "valence_top_at": "zone-boundary point k = (0, 1, 0.5)", "distance_to_the_next_valence_band_eV": 0.46}, "structure": {"cell": {"a": 8.933, "c": 8.767}, "sites": [["Mg", "3a", 0, 0, -0.0015], ["H", "9b", 0.0224, 0.1834, 0.2527], ["H", "9b", 0.0237, 0.4081, 0.7843], ["H", "9b", 0.0307, 0.5541, 0.5062], ["H", "9b", 0.1341, 0.761, 0.4944], ["Te", "3a", 0, 0, 0.5398], ["O", "9b", 0.0078, 0.8131, 0.8669], ["O", "9b", 0.0593, 0.2043, 0.4335], ["O", "9b", 0.1492, 0.476, 0.8088]], "relaxed_in": "r²SCAN+rVV10", "starting_structure": "a calculated one from the Materials Project"}, "ground_state": {"method": "r²SCAN+rVV10", "program": "dft", "energy_above_hull_meV_per_atom": 0, "magnetic_order": "none"}, "notes_on_the_results": {"notes": ["Holes, whose edge lies at the zone-boundary point k = (0, 1, 0.5): 160 mₑ in the ab plane and 2.15 along c, with a harmonic mean of 6.29. Their density-of-states mass, with all bands and valleys, is 20.1 mₑ. At the edge's own wavevector, the next band lies 0.50 eV lower. Among the states within 0.1 eV of the edge, that vertical distance falls to about 0.46 eV."], "on_the_method": {"known_error": "We have no test on crystals of molecules or on bands as narrow as its holes', whose masses depend strongly on the functional, and whose real carriers often hop as small polarons."}}, "run_times": {"this_property": ["r²SCAN+rVV10 single point with band energies, 5 runs (23 atoms, 54 k-points): from 6 s (bands at 50 k-points) to 35 s (bands at 320 k-points) on 16 vCPUs (AMD EPYC), summing to 86 s.", "BoltzTraP2, band interpolation and Boltzmann transport (23 atoms, 3 bands, 563 irreducible k-points): 5 s on 4 vCPUs (Intel Xeon).", "Together these used 23 vCPU-minutes."]}}